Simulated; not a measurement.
{"step": "CH3CH* → CH2CH* + H*", "face": "TaSi₂(10-12)", "about": "Part of a network of reactions for the thermal atomic layer deposition of TaSi2 on itself. The slab was cut from the crystal at rev-vdW-DF2's lattice (a = 4.800, c = 6.586 Å), and is 7.6 Å thick, with its lowest 52% of atoms held and Si outermost. In rev-vdW-DF2 it had the lowest surface energy of 24 endings of 6 low-index faces that aren't polar, each in its smallest cell, at chemical potentials midway between those of the film's equilibria with its two neighbouring solids. In rev-vdW-DF2's tests of this slab with Cl, CO and an adatom, a finer k-mesh than the energies' moved an energy of adsorption by up to 0.009 eV (0.6%), a wider cell (where the site was the same) by 0.01 eV (0.7%), and more held layers by 0.06 eV (3.8%), where the percentages are of those energies' mean size.", "method": "Plane-wave PAW DFT in our DFT code. rev-vdW-DF2 made the structures and vibrations, from starts that learned potentials proposed, and r²SCAN+rVV10, optB88-vdW and RPBE are single points on those structures. optB88-vdW is close kin to rev-vdW-DF2, so their agreement shows little, and RPBE has no dispersion, so it binds large fragments too weakly. A star marks what is adsorbed. Each fragment is alone in its cell on a clean face, where a film that grows is crowded and rough. Energies are electronic, with no zero-point energy unless they say so. The slab is Ta27Si60, with its lowest 45 atoms held, in a cell of 1.53 nm² by 25 Å, with a dipole correction. Its k-mesh is 2×2 shifted for structures and 3×3 shifted for energies, which are extrapolated from a Gaussian smearing of 0.2 eV. Each energy had a search for lower electronic states. rev-vdW-DF2's also tested for a magnet, and the other methods have spin only where it found one. Wavenumbers are with the slab held still, so by the reduced mass the stretch of a bond to one of its atoms is too low, by up to about half where that atom is much the lighter. Reactants and products are each at their lowest found, and apart, from runs that aren't among those timed here. Atoms count as bonded within 1.22 times the sum of their covalent radii plus 0.1 Å, and hollows of different stacking aren't told apart.", "search": "The learned potential PET-MAD began 18 scans and 40 guesses with the bonds half made, and refined the lowest, which it also tried at 24 other places. Another learned potential climbed from 32 copies of the lowest tops. DFT tried 4 of the lowest paths, and a lower one may exist. Moves between sites and conformers are taken to be faster than the step. One calculator jumped between all these structures, which is the likely cause of any warning on its trajectory's energy.", "known_errors": ["Against 15 barriers of small molecules on Ru, Rh, Ir and NiAl, derived from measurements (three are those of functionals that match molecular beams, one of them RPBE), the mean absolute error was 0.41 eV (46% of the mean size) in rev-vdW-DF2, 0.50 (55%) in r²SCAN+rVV10, 0.35 (39%) in optB88-vdW and 0.16 (18%) in RPBE. On average rev-vdW-DF2 put the 7 from the gas 0.56 eV (77%) too low, the 5 splittings on the surface 0.29 eV (31%) too low and the 3 recombinations 0.28 eV (22%) too high. In rev-vdW-DF2, 29 differences between them of over 0.2 eV (0.87 on average) were 58% off, and 86% had the right sign. So rev-vdW-DF2 missed our pass mark (0.2 eV and 25%, with differences under 50% off and 85% right in sign). RPBE met it. Trends between faces are barely tested. No measured case had a halogen, a precursor or a large ligand, or was on Mo or a silicide.", "A random 162 steps were searched again on PET-MAD alone, about three times as hard and from another seed. In rev-vdW-DF2 its top was over 0.1 eV lower (about 14% of a typical barrier) in 24, and that much higher in 11. Only 10 of the lower ones were converged saddles that lead to the products, and those were at most 0.5 eV lower.", "As a test of the program alone, VASP made r²SCAN+rVV10 single points on the same structures for 1099 steps of smaller fragments without spin. Its barriers differed from our DFT code's by a mean 0.004 eV (0.6% of their mean size), and by at most 0.03."], "outcome": "The top is a saddle that was converged on DFT's forces, with a negative curvature along its mode. DFT relaxations from its two sides gave the structures before and after it. Those could stop at 0.05 eV/Å, so either may be a shelf and no true minimum.", "top_above_the_reactants_eV": {"rev-vdW-DF2": 0.65, "r²SCAN+rVV10": 0.67, "optB88-vdW": 0.72, "RPBE": 0.79, "range": "0.14 eV, 20% of their mean size (0.07 eV without RPBE)"}, "reaction_energy_eV": {"rev-vdW-DF2": 0.01, "r²SCAN+rVV10": -0.18, "optB88-vdW": 0.12, "RPBE": 0.17, "range": "0.35 eV, 292% of their mean size (0.30 eV without RPBE)", "signs": "differ"}, "rates": {"about": "By transition-state theory, at kT/h over the highest in free energy of the top and the two sides, with no tunnelling, diffusion or count of equivalent paths. Where two fragments meet, a constant is per site, and is to be multiplied by both coverages. The adsorbate's atoms vibrate harmonically on a rigid slab, with imaginary modes and those under 50 cm⁻¹ raised to that, which understates the entropy of what is loosely bound.", "°C": [200, 300, 400], "forward": {"rev-vdW-DF2_zero_point_change_to_the_top_eV": -0.12, "rev-vdW-DF2_prefactor_over_the_top_at_300_°C_per_s": "2.5e+12", "log10_rate_constant_per_s": {"rev-vdW-DF2": [6.7, 7.7, 8.4], "r²SCAN+rVV10": [6.5, 7.6, 8.3], "optB88-vdW": [5.9, 7.1, 7.9], "RPBE": [5.2, 6.5, 7.4], "range": [1.5, 1.2, 1.0], "range_without_RPBE": [0.8, 0.6, 0.5]}}, "backward": {"rev-vdW-DF2_zero_point_change_to_the_top_eV": 0.0, "rev-vdW-DF2_prefactor_over_the_top_at_300_°C_per_s": "8.2e+12", "log10_rate_constant_per_s": {"rev-vdW-DF2": [6.0, 7.2, 8.1], "r²SCAN+rVV10": [3.8, 5.4, 6.6], "optB88-vdW": [6.4, 7.6, 8.4], "RPBE": [6.2, 7.4, 8.2], "range": [2.6, 2.2, 1.8], "range_without_RPBE": [2.6, 2.2, 1.8]}}}, "in_rev-vdW-DF2": {"apart": {"CH3CH*": "C to 1 Si and 1 Ta", "CH2CH*": "C to 1 Si and 1 Ta (×2)", "H*": "H to 1 Si and 1 Ta"}, "along_the_path": {"before": {"eV_against_the_top_on_the_structures_mesh": -0.61, "parting_C3–H4_Å": 1.1, "bonded": "C to 1 Si and 1 Ta"}, "top": {"eV_against_the_top_on_the_structures_mesh": 0.0, "parting_C3–H4_Å": 1.58, "bonded": "C to 1 Si and 1 Ta; C to 1 Ta; H to 1 Ta"}, "after": {"eV_against_the_top_on_the_structures_mesh": -0.2, "parting_C3–H4_Å": 2.45, "bonded": "C to 1 Si and 1 Ta; C to 1 Ta; H to 1 Si and 1 Ta"}}, "at_the_top": {"bonds_to_the_slab_Å": {"C1–Si(s)": [1.83], "C1–Ta(s)": [2.41], "C3–Ta(s)": [2.53], "H4–Ta(s)": [1.89]}, "own_bonds_Å": {"C1–H2": 1.1, "C1–C3": 1.41, "C3–H5": 1.1, "C3–H6": 1.09}, "bader_charge_e": -1.14, "bader_charges_e": {"C1": -0.93, "H2": 0.05, "C3": -0.11, "H4": -0.26, "H5": 0.06, "H6": 0.05}, "work_function_eV": {"clean": 4.94, "with_it": 4.56}, "d_band_centre_of_the_bonded_atoms_when_clean_eV": 0.62, "largest_move_of_a_slab_atom_Å": 0.23, "wavenumbers_cm-1": "753i 139 257 310 419 533 583 789 919 1029 1071 1210 1296 1431 1532 2988 3007 3073", "structure_Å": "C1 0.00 0.00 1.27; H2 0.47 -0.92 1.64; C3 0.51 1.21 1.78; H4 1.72 1.80 0.96; H5 1.17 1.16 2.65; H6 -0.10 2.12 1.73; Ta(s) 1.22 0.88 -0.62; Si(s) -1.29 -0.39 0.03"}}, "run_times": ["a search for a fragment's poses with the learned potential PET-MAD (93 atoms): 285 s on 16 vCPUs (Intel Xeon).", "a search for a step's saddles with the learned potential PET-MAD (93 atoms): 1,147 s on 16 vCPUs (AMD EPYC).", "rev-vdW-DF2 search for a saddle and its ends in our DFT code, with the learned potential PET-MAD choosing the steps, 2 runs (93 atoms): 1,036 to 2,854 s each on 16 vCPUs (Intel Xeon).", "rev-vdW-DF2 relaxation of a slab in our DFT code (87 atoms): 36 s on 16 vCPUs (AMD EPYC).", "rev-vdW-DF2 single point on a slab in our DFT code, with a search for lower electronic states, 3 runs (87 to 93 atoms): 24 to 441 s each on 16 vCPUs (AMD EPYC, Intel Xeon).", "r²SCAN+rVV10 single point on a slab in our DFT code, with a search for lower electronic states, 2 runs (87 to 93 atoms): 135 to 266 s each on 16 vCPUs (AMD EPYC, Intel Xeon).", "optB88-vdW single point on a slab in our DFT code, with a search for lower electronic states, 2 runs (87 to 93 atoms): 43 to 223 s each on 16 vCPUs (AMD EPYC, Intel Xeon).", "RPBE single point on a slab in our DFT code, with a search for lower electronic states, 2 runs (87 to 93 atoms): 48 to 67 s each on 16 vCPUs (AMD EPYC).", "searches for saddles and their ends with a learned potential, and not DFT (93 atoms): 18 s on one shared H100.", "rev-vdW-DF2 force constants of an adsorbate by finite differences in our DFT code (93 atoms): 796 s on 16 vCPUs (AMD EPYC)."]}